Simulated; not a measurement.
{"defect": "a dangling bond on Si, backed by three C", "passivant": "N in place of the Si", "place": "0.9 Å into the 4H-SiC from interface 1, the Si face, (0001), of 4H-SiC under Al₂O₃", "stack": "Al₂O₃ on 4H-SiC(0001)", "series": ["one dangling bond's passivants (at H158, a dangling bond on Si, backed by three C) in a stack of Al₂O₃ on 4H-SiC(0001), by the passivant", "N in place of the Si on the dangling bonds in a stack of Al₂O₃ on 4H-SiC(0001)"], "model": "The clean cell has 285 atoms and is 11.1 × 11.1 Å in the plane. It repeats 12 Å of 4H-SiC and 12 Å of amorphous Al₂O₃, with no vacuum. The cell is a periodic stack of 12 Å of 4H-SiC(0001), at its own r²SCAN lattice in the plane, and 12 Å of amorphous Al₂O₃, of about 3.1 g/cm³. The channel's two faces have 13 Si–O, 7 C–Al, 6 C–O, 2 C–H and 2 Si–H bonds. The film has just enough oxygen to close every shell. The learned potentials NEP89 and PET-MAD melted the film and cooled it over about 90 ps, with restraints that kept the faces' chosen bonds, the layers and a small dipole, and kept it from crystallising. It was chosen from several such quenches for a clean gap and a weak field in the channel, in r²SCAN. r²SCAN made and undid 12 defects in it, to let it settle, and relaxed its atoms and its period. A real interface has many local structures, and this is only one model. The disorder of so small a cell leaves a built-in field of about 0.9 V/nm in the film, in HSE06, which shifts its levels with depth.", "method": "Plane-wave PAW DFT in our DFT code, with waves that fade out about a cutoff of 510 eV and end at 561, the one k-point (¼, ¼, ¼) and 0.01 eV of Gaussian smearing. The meta-GGA r²SCAN and the screened hybrid HSE06 each relaxed all the atoms, at a fixed lattice. The learned potential PET-MAD, which knows no charge, relaxed 10 starts of the bare defect and 17 with the passivant, and proposed their forms. Rough neutral single points, and then the relaxed states' orbitals, suggested which charges could be stable with the Fermi level between about -1.6 and 3.8 eV on HSE06's scale below. No charge past ±4 was tried, nor past ±2 in a cell that differs from the clean one only by an O atom or an added H. r²SCAN relaxed the likeliest forms, and any that were built by rule, with the charge +1, 0 or −1 when bare and +4, +3, +2, +1, 0, −1 or −2 with the passivant. HSE06 relaxed the lowest of them, and further starts. Each charge's lowest state was then solved again with a free spin and a search for lower electronic states. A charge counts only if it stays at the defect, and its periodic images are removed by this study's own solution of Komsa and Pasquarello's model for layered dielectrics. The single points are only of the charges that HSE06 holds. So small a cell can't show a shallow level. A layer's band edges are calculated apart, in the same functional on a k-mesh, and lined up by the potential at its inner atoms. They are the bulk material's, and lack a thin layer's confinement, though a monolayer's are those of the lone sheet. A crystal's have r²SCAN's shift from spin–orbit coupling, which nothing else has, and a glass's lie in the tails of its bands. No energy has vibrations or temperature.", "known_errors": "Against 10 measured activation energies of H₂'s reaction with dangling bonds and of the H's loss, with zero-point terms, HSE06 was 0.35 eV off on average (16% of their size). That missed our marks, but beat predicting no change between like cases. The others' mean misses were: HISS 0.36 eV (17%), r²SCAN 0.39 eV (18%). At the Si and Ge of a channel, its barriers counted from H₂ in the gas were on average 0.33 eV too low (21%), and its energies to free an H atom 0.48 eV too high (18%). Some of the measured barriers count from H₂ dissolved in the oxide, which could move that first error by 0.1 eV (6%) either way. Those are all in Si, SiGe, SiC or SiO₂, and no other material's, passivant's or step's energy was checked. r²SCAN's anharmonic X–H stretches were on average 2.6% from 12 measured ones, some of them on free surfaces. That failed our check, as it did no better between like cases than predicting no change. Against 10 measured levels of dangling bonds at Si and SiC under SiO₂, HSE06 was 0.58 eV off on average (28% of the gap). That failed our check, as it did no better between like cases than predicting no change. On Si its +1/0 levels were on average 0.31 eV too low (28%), and its 0/−1 levels 0.13 eV too high (12%). On SiC those of a C adatom over a second-layer C, which may not be the measured centre, were 2.01 eV too high (62%). On the hollow site, which was tried afterwards, its +1/0 level was 0.43 eV too low (13%), and its 0/−1 level 0.92 eV too high (28%). Against 46 measured levels of main-group defects in bulk crystals, placed in the middle of such stacks' channels, HSE06 gave a value for 43, and was 0.13 eV off on average (7% of the gap). That missed our marks, but beat predicting no change between like cases. Against 24 measured levels of transition metals placed likewise, HSE06 was 0.18 eV off on average (13% of the gap). That passed our check. Against 9 measured levels in insulators, which are less surely assigned, HSE06 gave a value for 7, and was 0.54 eV off on average (8% of the insulator's calculated gap), mostly too low. That missed our marks, but beat predicting no change between like cases. Against 36 measured valence offsets at insulators, HSE06 was 0.73 eV off on average (36% of their size), mostly too low. That missed our marks, but beat predicting no change between like cases. HSE06's isotropic hyperfine couplings were a median of 22% from 9 measured ones. That missed our marks, but beat predicting no change between like cases. This stack's HSE06 barrier for holes from 4H-SiC into amorphous Al₂O₃, at its (0001) face, is 0.25 eV (14%) under one laboratory's measurement. This stack's HSE06 barrier for electrons from 4H-SiC into amorphous Al₂O₃, at its (0001) face, is 0.89 eV (57%) under one laboratory's measurement. A 4×4 k-mesh moved r²SCAN's formation energies of seven defects by up to 0.03 eV (about 1%) in a stack on Si that is 12 Å wide, and a Si vacancy's by 0.18 eV (about 5%) in one of 11 Å. The search for forms had one round unless the method says two, and it can miss a lower one, above all in a glass. After one round, a harder search put some charge over 0.1 eV lower in r²SCAN in 18 of 70 random defects, by 0.55 eV on average (19% of those formation energies) and up to 1.3. After two, a third round did so in 8 of 50 others, by 0.47 eV on average (23% of those formation energies) and up to 1.0. A state with fewer than two unpaired electrons had our DFT code's light search for lower electronic states, and its standard one lowered none of 180 such states. In 139 defects, VASP's r²SCAN levels on the same structures differed by 0.02 eV on average (0.8% of the first layer's HSE06 gap). In 73 cases drawn at random, a wider search from another seed found a passivated form over 0.1 eV lower in r²SCAN for 21, by up to 3.44 eV (74% of its binding energy). In 69 cases, VASP's r²SCAN binding energy on the same structures differed by 0.03 eV on average (0.5%).", "notes": ["With the passivant: In r²SCAN charge −2 lies 0.12 eV lower, by its relaxation alone, once the defect has moved to a site nearby, which isn't counted here.", "With the passivant: At a level outside the gap of 4H-SiC, one of the two charges would in time give its carrier to those bands. It stays at the defect here, since this thin cell's gap is wider or its own atoms hold it."], "conventions": "Edges, levels and orbitals count from each functional's own valence edge of 4H-SiC, where that layer comes nearest to the bare defect. A built-in field makes that edge vary with depth, which moves any energy that changes the charge. A binding energy is what it takes to remove the passivant, and a reaction energy is negative where passivation gives energy off. A solid element has its r²SCAN structure, a dense k-mesh, and no spin unless it's Cr, Mn, Fe, Co or Ni. An energy at an edge or at mid-gap has the Fermi level there in 4H-SiC, and each defect in its lowest held charge. Atoms keep their numbers in the clean stack, added ones follow those, and z runs across the layers. Each near atom is at its periodic image nearest the defect, so a bond may cross the cell's edge. An IAO charge is an atom's charge in our DFT code's intrinsic atomic orbitals.", "band_edges_eV": {"HSE06": {"4H-SiC": {"valence": 0.0, "conduction": 3.13}, "amorphous Al₂O₃": {"valence": -1.6, "conduction": 3.84}}, "HISS": {"4H-SiC": {"valence": 0.0, "conduction": 3.67}, "amorphous Al₂O₃": {"valence": -1.91, "conduction": 4.59}}, "TASK": {"4H-SiC": {"valence": 0.0, "conduction": 2.96}, "amorphous Al₂O₃": {"valence": -1.37, "conduction": 4.75}}, "r²SCAN": {"4H-SiC": {"valence": 0.0, "conduction": 2.6}, "amorphous Al₂O₃": {"valence": -1.2, "conduction": 3.17}}, "G₀W₀ from HSE06, in the bulk crystal, on HSE06's scale, with no like correction to the defect's levels": {"known_error": "G₀W₀'s edges aren't shown to be better than the hybrids'. It has no vertex terms or vibrations, its gap of Si is 1.41 eV, or 26% over the 1.12 measured at room temperature, and a start from r²SCAN made seven crystals' gaps 6 to 15% narrower.", "4H-SiC": {"valence": -0.68, "conduction": 3.01}}}, "reaction_energy_at_mid-gap_eV": {"exchanging atoms with N₂ molecules and Si": {"HSE06": 2.96, "HISS": 3.33, "r²SCAN": 2.95}}, "effect on the gap of 4H-SiC": {"bare, it has a deep level in the gap; with the passivant, it has a deep level in the gap": ["HSE06", "HISS", "TASK", "r²SCAN"]}, "lowest_held_charges_as_the_Fermi_level_rises_through_that_gap": {"bare": {"HSE06": ["+1", "0", "−1"], "HISS": ["+1", "0", "−1"], "TASK": ["+1", "0", "−1"], "r²SCAN": ["+1", "0", "−1"]}, "passivated": {"HSE06": ["+1", "0"], "HISS": ["+1", "0", "−1"], "TASK": ["+1", "0", "−1"], "r²SCAN": ["+1", "0"]}}, "charge_transition_levels_eV": {"bare": {"+1/0": {"HSE06": 1.65, "HISS": 1.97, "TASK": 1.27, "r²SCAN": 1.13}, "0/−1": {"HSE06": 2.55, "HISS": 3.04, "TASK": 2.25, "r²SCAN": 2.14}}, "passivated": {"+2/+1": {"HSE06": -0.23, "HISS": -0.2, "TASK": -0.44, "r²SCAN": -0.39}, "+1/0": {"HSE06": 0.86, "HISS": 1.14, "TASK": 0.48, "r²SCAN": 0.51}, "0/−1": {"HSE06": 3.26, "HISS": 3.59, "TASK": 2.65, "r²SCAN": 2.64}, "−1/−2": {"HSE06": 3.46, "HISS": 3.94, "TASK": 3.03, "r²SCAN": 3.05}}}, "agreement_of_the_functionals": {"all_give_the_reaction_with_the_elements_one_sign": true}, "bare_at_mid-gap_in_HSE06": [{"charge": "+1", "net_spin_moment_mu_B": 0, "atoms": [{"atom": "Si143", "bonds_angstrom": {"C131": 1.793, "C127": 1.81, "C126": 1.812}, "bond_angles_degrees": [118.0, 119.1, 120.5], "iao_charge": 1.22, "iao_charge_in_the_clean_stack": 0.94}], "largest_move_of_a_host_atom_angstrom": {"within 5 Å": 0.44, "beyond": 0.04}, "localised_orbitals": [{"eV": 2.65, "spin": "both", "filling": 0.0, "share_on_the_near_atoms": 0.69, "largest_shares": {"Si143": 0.38}}], "included_correction_for_periodic_images_eV": 0.11}], "passivated_in_HSE06": [{"charge": "+2", "net_spin_moment_mu_B": 0, "atoms": [{"atom": "N286", "bonds_angstrom": {"C131": 1.42, "C127": 1.482, "C126": 1.496}, "bond_angles_degrees": [117.5, 119.5, 119.8], "iao_charge": 0.12}], "new_bonds_angstrom": {"C126–N286": 1.5, "C127–N286": 1.48, "C131–N286": 1.42}, "largest_move_of_a_host_atom_angstrom": {"within 5 Å": 0.36, "beyond": 0.12}, "localised_orbitals": [{"eV": 0.18, "spin": "both", "filling": 0.0, "share_on_the_near_atoms": 0.76, "largest_shares": {"N286": 0.25, "C131": 0.12, "C127": 0.07, "Si116": 0.06}}], "included_correction_for_periodic_images_eV": 0.4}, {"charge": "+1", "net_spin_moment_mu_B": 1, "atoms": [{"atom": "N286", "bonds_angstrom": {"C131": 1.508, "C127": 1.521, "C126": 1.525}, "bond_angles_degrees": [117.4, 118.0, 118.3], "iao_charge": 0.03}], "new_bonds_angstrom": {"C126–N286": 1.52, "C127–N286": 1.52, "C131–N286": 1.51}, "largest_move_of_a_host_atom_angstrom": {"within 5 Å": 0.29, "beyond": 0.08}, "hirshfeld_spins": {"N286": 0.46, "C131": 0.07}, "hyperfine_couplings_MHz": [{"atom": "N286", "isotope": "N-14", "isotropic": 49.9, "principal_values": [19.4, 19.5, 110.8]}, {"atom": "Si116", "isotope": "Si-29", "isotropic": -45.1, "principal_values": [-64.2, -35.8, -35.2]}, {"atom": "Si112", "isotope": "Si-29", "isotropic": -34.3, "principal_values": [-49.8, -26.9, -26.3]}, {"atom": "C127", "isotope": "C-13", "isotropic": -12.1, "principal_values": [-19.1, -17.0, -0.3]}], "localised_orbitals": [{"eV": 1.18, "spin": "down", "filling": 0.0, "share_on_the_near_atoms": 0.82, "largest_shares": {"N286": 0.39, "C131": 0.08, "C127": 0.07, "C126": 0.06}}], "included_correction_for_periodic_images_eV": 0.11}, {"charge": "0", "net_spin_moment_mu_B": 0, "atoms": [{"atom": "N286", "bonds_angstrom": {"C126": 1.565, "C127": 1.568, "C131": 1.571}, "bond_angles_degrees": [113.9, 114.0, 114.3], "iao_charge": -0.25}], "new_bonds_angstrom": {"C126–N286": 1.57, "C127–N286": 1.57, "C131–N286": 1.57}, "largest_move_of_a_host_atom_angstrom": {"within 5 Å": 0.27, "beyond": 0.04}, "localised_orbitals": [{"eV": 0.49, "spin": "both", "filling": 1.0, "share_on_the_near_atoms": 0.82, "largest_shares": {"N286": 0.39, "C131": 0.08, "C127": 0.07, "C126": 0.07}}], "included_correction_for_periodic_images_eV": 0.0, "near_atoms_angstrom": {"N286": [0.0, 0.0, 0.0], "C126": [-0.36, -1.47, -0.4], "C127": [-1.1, 1.05, -0.38], "C131": [1.46, 0.43, -0.39], "Si116": [1.68, 0.49, -2.29], "Si112": [-1.26, 1.21, -2.29], "Si111": [-0.41, -1.69, -2.31], "C98": [0.0, 0.01, -2.97], "Si142": [0.87, -2.85, 0.2], "Si138": [-2.08, -2.15, 0.22], "Si147": [2.05, 2.17, 0.27], "Si139": [-2.92, 0.66, 0.24], "Si144": [-0.82, 2.88, 0.24], "Si146": [2.94, -0.66, 0.32], "O153": [-1.92, -2.17, 1.9], "O154": [-2.86, 0.63, 1.9], "O162": [2.13, 2.07, 1.87]}}, {"charge": "−1", "net_spin_moment_mu_B": 1, "atoms": [{"atom": "N286", "bonds_angstrom": {"C131": 1.498, "C126": 1.499}, "bond_angles_degrees": [121.5], "iao_charge": -0.31}], "new_bonds_angstrom": {"C126–N286": 1.5, "C131–N286": 1.5}, "largest_move_of_a_host_atom_angstrom": {"within 5 Å": 0.24, "beyond": 0.07}, "hirshfeld_spins": {"N286": 0.56, "C127": 0.09}, "hyperfine_couplings_MHz": [{"atom": "N286", "isotope": "N-14", "isotropic": 55.2, "principal_values": [20.2, 20.5, 124.8]}, {"atom": "C127", "isotope": "C-13", "isotropic": 58.8, "principal_values": [49.0, 49.0, 78.5]}, {"atom": "Si146", "isotope": "Si-29", "isotropic": -59.0, "principal_values": [-69.2, -54.4, -53.4]}, {"atom": "Si142", "isotope": "Si-29", "isotropic": -53.3, "principal_values": [-62.1, -49.4, -48.5]}], "localised_orbitals": [{"eV": 0.59, "spin": "down", "filling": 1.0, "share_on_the_near_atoms": 0.78, "largest_shares": {"N286": 0.34, "C131": 0.14, "C126": 0.1}}, {"eV": 0.68, "spin": "up", "filling": 1.0, "share_on_the_near_atoms": 0.66, "largest_shares": {"N286": 0.18, "C127": 0.14, "C131": 0.09, "C126": 0.07}}, {"eV": 1.3, "spin": "down", "filling": 1.0, "share_on_the_near_atoms": 0.7, "largest_shares": {"C127": 0.41, "N286": 0.1}}, {"eV": 1.72, "spin": "up", "filling": 1.0, "share_on_the_near_atoms": 0.74, "largest_shares": {"C127": 0.35, "N286": 0.21}}, {"eV": 3.87, "spin": "down", "filling": 0.0, "share_on_the_near_atoms": 0.42, "largest_shares": {"N286": 0.22}}], "included_correction_for_periodic_images_eV": 0.11}, {"charge": "−2", "net_spin_moment_mu_B": 0, "atoms": [{"atom": "N286", "bonds_angstrom": {"C126": 1.539, "C127": 1.547}, "bond_angles_degrees": [121.7], "iao_charge": -0.6}], "new_bonds_angstrom": {"C126–N286": 1.54, "C127–N286": 1.55}, "largest_move_of_a_host_atom_angstrom": {"within 5 Å": 0.22, "beyond": 0.09}, "localised_orbitals": [{"eV": 0.61, "spin": "both", "filling": 1.0, "share_on_the_near_atoms": 0.81, "largest_shares": {"N286": 0.37, "C127": 0.12, "C126": 0.11}}, {"eV": 1.95, "spin": "both", "filling": 1.0, "share_on_the_near_atoms": 0.68, "largest_shares": {"C131": 0.41, "N286": 0.1}}, {"eV": 2.42, "spin": "both", "filling": 1.0, "share_on_the_near_atoms": 0.78, "largest_shares": {"N286": 0.39, "C131": 0.13}}], "included_correction_for_periodic_images_eV": 0.42}], "higher_forms_with_the_passivant": {"charge −1": {"r²SCAN": [{"eV_higher": 0.22, "net_spin_moment_mu_B": 1, "new_bonds_angstrom": {"C126–N286": 1.53, "C127–N286": 1.53}}]}}, "charges_tried_and_not_held_with_the_passivant": {"r²SCAN": {"+4": "a hole lay in the stack's own filled states, wholly or in part", "+3": "a hole lay in the stack's own filled states, wholly or in part"}}, "run_times": ["r²SCAN relaxation in our DFT code, 6 runs (284 to 285 atoms): 49 to 170 s each on 16 vCPUs (AMD EPYC, Intel Xeon).", "search of the defect's forms with the learned potential PET-MAD, 2 runs (284 atoms): 223 to 229 s each on 16 vCPUs (AMD EPYC, Intel Xeon).", "r²SCAN single point with a search for lower states in our DFT code, 4 runs (284 to 285 atoms): 80 to 151 s each on 16 vCPUs (AMD EPYC).", "r²SCAN rough single points on the proposed forms in our DFT code, 3 runs (284 atoms): 26 to 95 s each on 16 vCPUs (AMD EPYC, Intel Xeon).", "HSE06 relaxation in our DFT code, 4 runs (284 to 285 atoms): 221 to 561 s each on 16 vCPUs (AMD EPYC).", "HSE06 single point with a search for lower states in our DFT code, 3 runs (284 to 285 atoms): 28 to 33 s each on one H200.", "HSE06 single point with a search for lower states in our DFT code, 6 runs (284 atoms): 29 to 39 s each on one H100.", "HISS single point with a search for lower states in our DFT code, 2 runs (284 to 285 atoms): 46 to 75 s each on one H200.", "HISS single point with a search for lower states in our DFT code, 7 runs (284 atoms): 45 to 73 s each on one H100.", "TASK single point with a search for lower states in our DFT code, 4 runs (284 to 285 atoms): 85 to 197 s each on 16 vCPUs (AMD EPYC).", "r²SCAN relaxation in our DFT code, 14 runs (284 atoms): 10 to 47 s each on one H100.", "r²SCAN single point with a search for lower states in our DFT code, 5 runs (284 atoms): 13 to 19 s each on one H100.", "HSE06 relaxation in our DFT code, 6 runs (284 atoms): 16 to 29 s each on one H100.", "TASK single point with a search for lower states in our DFT code, 5 runs (284 atoms): 11 to 15 s each on one H100."]}